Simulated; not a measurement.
{"formula": "Ba2FeTaO6", "space_group": "Fm-3m", "property": "surface energy and band edges", "of": {"face": "(1 0 0)", "terminations": ["FeTaO4, with Ba2O2 at 2.03 Å beneath it as cut", "Ba2O2, with FeTaO4 at 2.03 Å beneath it as cut"]}, "method": {"name": "r²SCAN+U (U = 2.5 eV on Fe) on a slab, with HSE06 for the band edges that are marked so", "program": "dft", "known_error": "Magnets with a gap are untested, and on ten faces of other crystals ionisation energies were on average 0.8 eV too low in r²SCAN and 0.4 eV off in HSE06, and up to 1.7 and 1.1 too low. No slab in those tests had a U."}, "notes": ["The slab was started in the crystal's magnetic order, and no other was tried at the face.", "The band edges are the crystal's own, and leave out the face's states in the gap, which either side may hold.", "The moments are sizes, for each element's outermost atoms, however deep those lie. Each is within a sphere whose radius is about 0.4 of its atom's shortest bond, so a change in that bond at the face changes the value by that alone.", "The cut breaks 24.3 Ba–O (2.87 Å), 3.0 Fe–O (2.06 Å) and 3.0 Ta–O (2.00 Å) bonds per nm², for the two new faces together.", "The slab's two sides differ, so its energy and stress are their means, and any pair of numbers is in the order of the terminations.", "With a U, the d or f electrons at a face may have several states, and no other was sought.", "The slab is bare and stoichiometric. A learned potential (PET-OMat) chose its cut and starting positions, from which r²SCAN+U relaxed it, with its middle held. A reconstruction may have been missed.", "The values leave out spin–orbit coupling.", "The remaining notes are on the crystal's structure and ground state.", "In our tests on oxides, the gap in r²SCAN with a U missed measured ones by 0.5 eV on average, and was about as often too wide as too narrow.", "r²SCAN+U can choose the wrong magnetic order, or give one to a crystal that really has none."], "structure": {"cell": {"a": 8.119}, "sites": [["Ba", "8c", 0.25, 0.25, 0.25], ["Fe", "4a", 0, 0, 0], ["Ta", "4b", 0.5, 0.5, 0.5], ["O", "24e", 0.2538, 0, 0]], "relaxed_in": "r²SCAN+U (U = 2.5 eV on Fe)", "starting_structure": "a calculated one from the Materials Project", "slab": {"atoms": 100, "thickness_A": 20.3, "surface_cell": {"a": 5.74, "b": 11.48, "gamma": 90.0}}}, "values": {"mean_surface_energy_J_per_m2": 1.21, "ionisation_energy_eV": [6.76, 3.57], "electron_affinity_eV": [4.24, 1.05], "ionisation_energy_hse06_eV": [7.39, 4.19], "electron_affinity_hse06_eV": [3.95, 0.76], "filled_surface_states_above_valence_top_eV": 0.96, "mean_tensile_surface_stress_averaged_over_directions_N_per_m": 2.3, "outer_atoms_move_out_from_slab_middle_A": [{"O": -0.02, "Ta": -0.12, "Fe": -0.1}, {"O": -0.01, "Ba": -0.1}], "moment_within_spheres_of_topmost_atoms_μB": [{"Fe": 3.93}, {"Fe": 3.92}], "their_moment_within_spheres_in_the_crystal_μB": [{"Fe": 4.05}, {"Fe": 4.05}]}, "ground_state": {"method": "r²SCAN+U", "program": "dft", "energy_above_hull_meV_per_atom": 0, "magnetic_order": "antiferromagnetic"}, "notes_on_the_results": {"notes": ["Another cut of this face gives 1.28 J/m²."]}, "run_times": {"this_property": ["The learned potential PET-OMat, first guess at the structure, which DFT may not use (20 atoms): 10 s on 4 vCPUs (AMD EPYC).", "The learned potential PET-OMat, screening and relaxations of candidate slabs, 4 runs: from 74 s (at most 96 atoms, 1 face) to 5.3 min (at most 200 atoms, 3 faces) on 16 vCPUs, summing to 9.5 min.", "r²SCAN+U single point, 14 runs (spin-polarised): from 25 s (60 atoms, 6 k-points, cell with vacuum) to 3.0 min (120 atoms, 12 k-points, cell with vacuum) on 16 vCPUs (AMD EPYC), summing to 19 min.", "r²SCAN+U single point, 2 runs (20 atoms, spin-polarised): 28 s (81 k-points) and 33 s (48 k-points) on 4 vCPUs (AMD EPYC).", "r²SCAN+U relaxation in a fixed cell, 8 runs (spin-polarised, cell with vacuum): from 50 s (60 atoms, 6 k-points, 7 steps) to 3.0 min (120 atoms, 4 k-points, 7 steps) on 16 vCPUs (AMD EPYC), summing to 14 min.", "r²SCAN+U single point with band energies, 4 runs (spin-polarised, cell with vacuum): from 3.1 min (100 atoms, 8 k-points, bands at 18 k-points) to 5.8 min (120 atoms, 12 k-points, bands at 18 k-points) on 16 vCPUs (AMD EPYC), summing to 18 min.", "r²SCAN+U single point with band energies (20 atoms, 32 k-points, bands at 1 k-point, spin-polarised): 14 s on 4 vCPUs (AMD EPYC).", "HSE06 single point (20 atoms, 32 k-points, spin-polarised): 31 s on 16 vCPUs (AMD EPYC).", "HSE06 single point, 4 runs (spin-polarised, cell with vacuum): from 4.2 min (60 atoms, 6 k-points) to 15 min (80 atoms, 6 k-points) on 16 vCPUs (AMD EPYC), summing to 30 min.", "Together these used 25 vCPU-hours.", "These runs were for 4 cuts of its faces together."]}}